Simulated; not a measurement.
{"formula": "GeO2", "space_group": "P4_2/mnm", "property": "band gap under pressure", "method": {"name": "r²SCAN, from cells of slightly less and more volume with the shape and atoms relaxed, at 0 K", "program": "dft", "known_error": "In our tests of r²SCAN on nine mostly stiff crystals without moments, the gap's dE/d ln V was on average 1.0 eV from the measured one and its dE/dP 7 meV per GPa, though a soft crystal's error per GPa can be many times that."}, "notes": ["The remaining notes are on the crystal's structure and ground state.", "The gap in r²SCAN is typically 20 to 30% too narrow, by our tests."], "structure": {"cell": {"a": 4.411, "c": 2.87}, "sites": [["Ge", "2a", 0, 0, 0], ["O", "4f", 0.306, 0.306, 0]], "relaxed_in": "r²SCAN", "starting_structure": "a measured one from the Crystallography Open Database"}, "values": {"gap_slope_with_pressure_meV_per_GPa": 50.7, "gap_slope_with_log_volume_eV": -12.4, "least_direct_gap_slope_with_log_volume_eV": -12.4, "hydrostatic_bulk_modulus_GPa": 245}, "measured": ["The measured bulk modulus is 259 GPa (quoted by Kumar et al., arXiv:2609.09469, 2026).", "Crystals usually soften as they warm, so a modulus that is measured at room temperature tends to lie below the true one at 0 K.", "Measured: bulk modulus 247 GPa (powder, diamond-anvil X-ray diffraction).", "Measured: bulk modulus 257.6 GPa (rutile, ultrasonics)."], "ground_state": {"method": "r²SCAN", "program": "dft", "energy_above_hull_meV_per_atom": 0, "band_gap_eV": 2.51, "magnetic_order": "none"}, "notes_on_the_results": {"notes": ["With 2% less and more volume (steps of 0.02 in ln V), and the shape and atoms relaxed, the pressure changes by +5.18 and −4.60 GPa, which is a bulk modulus of 245 GPa. Each 1% of volume changes a by 0.42% and c by 0.15%.", "The r²SCAN gap changes by +256 meV when squeezed and by −241 meV when stretched, so dE/d ln V is −12.40 eV and dE/dP is 50.7 meV per GPa.", "The gap stays direct, so the least direct gap has nearly the same slope."]}, "run_times": {"this_property": ["r²SCAN relaxation in a fixed cell, 5 runs (6 atoms, 648 k-points): from 8 s (1 step) to 18 s (3 steps) on 4 vCPUs, summing to 63 s.", "r²SCAN single point with band energies, 3 runs (6 atoms): from 3 s to 6 s (both of those: 160 k-points, bands at 57 k-points) on 4 vCPUs (AMD EPYC), summing to 13 s.", "Together these used 5.1 vCPU-minutes."]}}